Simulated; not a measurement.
{"formula": "BaIn2O4", "space_group": "P2_1/c", "property": "point defect", "of": {"defect": "N on O's site", "site": ["O", "4e", 0.4614, 0.5958, 0.1917]}, "method": {"name": "r²SCAN supercell at one k-point, searched from several starting structures in PBEsol, relaxed in VASP, given its energies by single points in our DFT code, corrected for its size, and set against HSE06's band edges, with VASP's changes of energy in a larger supercell of 224 atoms", "program": "VASP 6.6.1 for the supercells' structures, with our DFT code for their energies, our DFT code for the band edges and the permittivity, and pydefect 0.10.1 for the correction", "known_error": "Twenty-four acceptors' levels were 0.26 eV from measured ones on average, and mostly too deep; formation energies were 0.5 eV off for Schottky and Frenkel pairs, nearly all in halides, and a like calculation of neutral oxygen vacancies was 0.8 eV off; those tests had no larger supercell, with which 21 acceptors' error fell from 0.22 to 0.16 eV. All those tests but the oxygen vacancies' had VASP's energies for the supercells, and not our DFT code's. The cells weren't relaxed again in our DFT code, which would usually change the energies only slightly. A capture's relaxation and emission peak are more sensitive to that."}, "notes": ["The remaining notes are on the crystal's structure and ground state.", "The gap of an oxide of Zn, Cd, In or tetravalent Sn in r²SCAN is often half the real one."], "caution": "Some of these results are doubtful; see the notes after them.", "structure": {"cell": {"a": 10.424, "b": 5.847, "c": 14.478, "beta": 110.06}, "sites": [["Ba", "4e", 0.0799, 0.2438, 0.4384], ["Ba", "4e", 0.2461, 0.7436, 0.3092], ["In", "4e", 0.0821, 0.2433, 0.1864], ["In", "4e", 0.2729, 0.7496, 0.5701], ["In", "4e", 0.3784, 0.2457, 0.6929], ["In", "4e", 0.4445, 0.2462, 0.4462], ["O", "4e", 0.0089, 0.0175, 0.2677], ["O", "4e", 0.0914, 0.6948, 0.4463], ["O", "4e", 0.1881, 0.0419, 0.6149], ["O", "4e", 0.2155, 0.5069, 0.6543], ["O", "4e", 0.2833, 0.2025, 0.8168], ["O", "4e", 0.367, 0.5755, 0.9803], ["O", "4e", 0.419, 0.0523, 0.065], ["O", "4e", 0.4614, 0.5958, 0.1917]], "relaxed_in": "r²SCAN", "starting_structure": "a calculated one from the Materials Project"}, "values": {"host_band_gap_eV": 2.71, "stable_charges": null, "transition_levels": [{"charges": "+3/+1", "above_valence_band_eV": null, "below_conduction_band_eV": null}, {"charges": "+1/0", "above_valence_band_eV": null, "below_conduction_band_eV": null}, {"charges": "0/-1", "above_valence_band_eV": 1.6, "below_conduction_band_eV": 1.1}], "formation_energy_with_fermi_level_at_valence_band_top_eV": {"+3": -1.01, "+2": 0.24, "+1": null, "0": 2.63, "-1": 4.23}, "formation_energy_with_fermi_level_in_mid_gap_eV": null, "growth_for_these_energies": {"favours_the_defect": "most", "chemical_potentials_from_elements_at_0_K_eV": {"N": -1.03, "O": -3.07}, "in_equilibrium_with": ["N₂ gas at 1000 K and 1 bar", "solid In₂O₃ from the Materials Project", "solid InO from Alexandria"]}, "unpaired_electrons": {"+3": null, "+1": 0, "0": 1, "-1": 0}, "capture_of_a_carrier": {"charge_before": -1, "captures": "hole", "zero_phonon_line_eV": 1.6, "relaxation_energy_eV": null, "mean_phonon_energy_meV": null, "huang_rhys_factor": null, "classical_barrier_to_nonradiative_capture_eV": null, "emission_peak_if_radiative_eV": null, "emission_width_at_300_K_eV": null}}, "ground_state": {"method": "r²SCAN", "program": "our DFT code", "energy_above_hull_meV_per_atom": 20, "magnetic_order": "none"}, "notes_on_the_results": {"notes": ["Charges from +3 to −1 were calculated, in a supercell of 112 atoms whose images lie 11.7 Å apart. There, at one mean-value k-point, away from Γ, VASP relaxed 108 defect structures with PBEsol, and then, with r²SCAN, the best at each charge that the defect held. A relaxation stops, often at its first step in the second functional, once it is predicted to gain under 4 meV more in the first or 8 meV in the second, and that gain is counted. One that runs out of steps may have up to 50 meV left. The size correction (after Kumagai and Oba) uses a static permittivity of 16 to 33 by axis. Each of three sites of O had its own search through the charges. The numbers here are for the site O8, on which the defect costs least in r²SCAN, to within 0.05 eV, at a charge of 0. Of the eight sites that O has, only three were calculated.", "Aligned by the mean electrostatic potential, HSE06's valence-band top lies 0.72 eV below r²SCAN's, and its conduction-band bottom 0.16 eV above r²SCAN's, whose gap is 1.83 eV with the supercell's settings. Unless it is said below, a deep level stays put while those edges move, so its depth changes by that edge's shift.", "The formation energies and levels are from single points in our DFT code with r²SCAN, at the same k-point, on the structures that VASP relaxed: the perfect cell's and the defect's at charges of +3, +2, +1, 0 and −1. The elements' energies are our DFT code's too, as the chemical potentials are. The structures, the spins, the orbitals that decide which states count, the changes in the larger supercell and the relaxation that follows a capture are VASP's. So are r²SCAN's own gap and band edges above, and the energy by which the perfect crystal traps a carrier, which therefore compares only roughly with the energies here. Any other structure's energy is VASP's, plus the two codes' difference at the nearest of those charges.", "With r²SCAN, VASP also relaxed the states that are stable or nearly so in a larger supercell, of 224 atoms whose images lie 14.7 Å apart, and corrected them likewise. That changed their energies by +0.02 eV at +3, −0.01 eV at +2, −0.01 eV at +1, −0.01 eV at 0 and 0.00 eV at −1. The results include those changes, while the structures, the relaxation that follows a capture and any other state's energy are the first cell's. Counting from the valence-band top, the first cell alone gave (+3/0) at 1.22 eV; (0/−1) at 1.59 eV. Not all of that is settled.", "At a charge of −1, it has 4 In at 2.11 to 2.41 Å, where O had 3 In at 2.13 to 2.32 Å. At a charge of 0, with one unpaired electron and 74% of the atoms' spin on one N, it has 3 In at 2.16 to 2.35 Å, where O had 3 In at 2.13 to 2.32 Å. At a charge of +3, with two unpaired electrons and 86% of the atoms' spin on one N and one O, it has 1 O at 1.27 Å, where O had 3 In at 2.13 to 2.32 Å (of which 3 In are now 2.42 to 2.76 Å away), and lies 0.4 Å off the site, and one O atom has moved 1.5 Å towards the defect's site.", "At a charge of +1 it or the atoms near it can rearrange, but the best such structure that was found misses being stable by 0.40 eV where it comes nearest: it has 1 O at 1.59 Å and 3 In at 2.21 to 2.33 Å, where O had 3 In at 2.13 to 2.32 Å, and one O atom has moved 1.4 Å towards the defect's site.", "At a charge of −1 the defect can capture a hole from the valence-band top, which frees 1.60 eV. The energy that the atoms then give to phonons is uncertain, since before they move the captured carrier may lie partly in a band, so it isn't given, and nor is what follows from it. Any error in HSE06's gap passes into these energies. The hole is taken from its band's edge, though by this method it first traps itself in this crystal, by 0.39 eV, which would lower the zero-phonon line by as much.", "The spin isn't settled, since in the first supercell, with no unpaired electrons the charge of +3 lies only about 0.05 eV higher than with two.", "The levels on the other sites are only for information, and are from r²SCAN's energies in the first supercell, counted from HSE06's valence-band top. On O4 it costs 0.21 eV more in mid-gap, and has (+3/+2) at 1.25 eV; (+2/0) at 1.38 eV; (0/−1) at 1.91 eV. On O2 it costs 0.39 eV more in mid-gap, and has (+1/0) at 1.39 eV; (0/−1) at 2.38 eV.", "The closed shell at a charge of +1 came out unstable beside a stable open one, from whose structure it wasn't started. So a lower form or spin of it may have been missed, and its energy and levels aren't settled. That charge may be the lowest in mid-gap, so the energy there isn't settled.", "These numbers aren't settled, and are only for information. The charges that came out stable are +3, 0 and −1. With the Fermi level at the valence-band top, the formation energy came out at 1.81 eV at a charge of +1. Counted from the valence-band top, the runs put the level (+3/0) at 1.21 eV. In mid-gap the formation energy came out at 2.63 eV.", "N₂ and O₂ are taken as no richer than at 1000 K and 1 bar, and all else is at 0 K. With the Fermi level less than 0.34 eV above the valence-band top its energy is below zero, so it would form until it had pushed the Fermi level back.", "No charge more positive than +3 was calculated, though it may reach one, so a level may be missing, and the formation energy too high. Each charge's spin was chosen at a k-point that splits degenerate levels, and in PBEsol unless another came close there, so a higher one may be the true one. Only the nearest neighbours are listed, so longer bonds may be left out. An element's sites are numbered in the order in which the structure lists them. HSE06 often makes so wide a gap too narrow, by a few tenths of an eV or, in the widest, by over 2 eV, so levels may lie further from one edge or both than is given, and one just inside the true gap may be missed. The edges' error also passes into the formation energies of charged states, and of those with a shallow or localised carrier.", "The remaining notes are on the crystal's structure and ground state.", "The crystal lies 20 meV per atom above another structure of this formula, one from OQMD in space group P2_1/m."]}, "run_times": {"this_property": ["Our DFT code, r²SCAN single point (56 atoms, 12 k-points): 59 s on 4 vCPUs (Intel Xeon Platinum 8124M).", "Our DFT code, HSE06 single point with band energies (56 atoms, 12 k-points, bands at 7 k-points): 13 min on 32 vCPUs (Intel Xeon).", "Our DFT code, r²SCAN single point with band energies (56 atoms, 30 k-points, bands at 4 k-points): 38 s on 4 vCPUs (Intel Xeon 6975P-C).", "Our DFT code, r²SCAN DFPT Γ-point phonons, permittivity and Born charges with their ground state (56 atoms, 18 k-points, further k-points of its own for the field's response): 10 min on 16 vCPUs (AMD EPYC).", "pydefect, finite-size charge corrections, 113 runs: 2 to 4 s each on 4 vCPUs, summing to 4.7 min.", "Our DFT code, r²SCAN single point, 6 runs (112 atoms, 1 k-point): from 1.9 min to 6.0 min (spin-polarised, charged cell) on 4 vCPUs (Intel Xeon), summing to 22 min.", "Its runs, timed or not, include those on the perfect crystal, and any on an element, but not those behind its hull of competing phases."]}}